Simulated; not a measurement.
{"formula": "Ti2AlN", "space_group": "P6_3/mmc", "property": "electron–phonon coupling and superconductivity", "method": {"name": "Harmonic phonons and their coupling to the electrons by linear response in r²SCAN, without spin–orbit coupling, and then the isotropic Eliashberg equations, with an assumed μ* of 0.13, the conventional value (arXiv:cond-mat/9604124), which we take at the phonons' root mean square energy", "program": "dft", "known_error": "In our tests on 39 superconductors it gave 0.3 to 5.5 times the measured transition temperature, and typically 1.3 times, on 20 its λ was typically 1.5 times the value inferred from experiment, and a few metals that hardly superconduct, or don't, got transitions of up to 12 K."}, "notes": ["The mesh of phonons stands for a supercell 12 Å wide. The electrons' smearing of 0.4 eV, with which the phonons were calculated, can hide a weak charge-density wave.", "A transition temperature of zero means that none was found down to 0.1 K."], "structure": {"cell": {"a": 2.977, "c": 13.607}, "sites": [["Ti", "4f", "1/3", "2/3", 0.5857], ["Al", "2c", "1/3", "2/3", 0.25], ["N", "2a", 0, 0, 0]], "relaxed_in": "r²SCAN", "starting_structure": "a calculated one from the Materials Project"}, "values": {"electron_phonon_coupling_lambda": 0.28, "lambda_by_the_element_that_moves": {"Ti": 0.16, "Al": 0.07, "N": 0.05}, "three_lowest_branches_share_of_lambda_percent": 14, "most_strongly_coupled_share_of_the_zone_that_gives_half_of_lambda_percent": 44, "superconducting_temperature_K": 0.0, "superconducting_temperature_at_other_mu_star_K": {"0.10": 0, "0.16": 0}, "superconducting_temperature_anisotropic_K": 0.0, "sommerfeld_coefficient_with_phonon_enhancement_mJ_per_K2_per_mol_of_formula_units": 5.5, "states_of_both_spins_at_fermi_level_per_eV_per_atom": 0.46, "plasma_energy_eV": 3.9, "root_mean_square_fermi_speed_1e6_m_per_s": 0.41, "coupling_weighted_logarithmic_mean_phonon_energy_meV": 36, "coupling_weighted_root_mean_square_phonon_energy_meV": 42, "lambda_times_mean_square_phonon_energy_meV2": 500, "phonon_energy_below_which_half_of_lambda_lies_meV": 35, "highest_phonon_energy_meV": 77}, "measured": ["Measured: Sommerfeld coefficient 1.48 mJ/(K²·mol of atoms) (MAX phase, low-temperature heat capacity)."], "ground_state": {"method": "r²SCAN", "program": "dft", "energy_above_hull_meV_per_atom": 0, "magnetic_order": "none"}, "notes_on_the_results": {"notes": ["With an eighth of the points on the mesh for the Fermi surface, λ comes out 3% lower. The full mesh's density of states is within 3% of the converged one. The phonons' own mesh wasn't refined. The phonons were calculated directly at only some of the wavevectors that would double the primitive cell, so an instability there could be missed. They are only interpolated at q = (0, 0, 0.5) and q = (0.5, 0, 0.5) in the reciprocal axes of the cell that is given."]}, "run_times": {"this_property": ["r²SCAN single point, 2 runs (8 atoms): 5 s (128 k-points) and 13 s (1,156 k-points) on 4 vCPUs.", "r²SCAN relaxation (8 atoms, 441 k-points, 3 steps): 17 s on 4 vCPUs (AMD EPYC).", "r²SCAN DFPT electron–phonon coupling with its ground state, Boltzmann resistivity and Eliashberg equations (8 atoms, 432 k-points, 16-point q-mesh, 8,192-point fine k- and q-mesh): 24 min on 16 vCPUs (AMD EPYC).", "Together these used 6.3 vCPU-hours."]}}